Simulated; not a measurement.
{"formula": "HfSbSe4", "space_group": "C2/m", "property": "electric field gradients and quadrupole couplings", "method": {"name": "r²SCAN+rVV10", "program": "dft", "known_error": "In our tests on 74 crystals, 83 quadrupole couplings of various elements lay typically 10% from the measured ones, and within 25% four times in five, though small ones can be far off."}, "notes": ["The gradients are for atoms at rest. Vzz is the tensor's principal value of largest size. A coupling is the size of eQVzz/h, for the isotope's tabulated quadrupole moment Q (Stone, IAEA, INDC(NDS)-0833, 2021). A site's number counts its element's sites in the structure's order.", "Spin–orbit coupling is left out, which can move the gradients at and beside Hf and Sb. In our tests it moved some heavy elements' by next to nothing, and Bi's in Bi₂Se₃ by over half."], "caution": "Some of these results are doubtful; see the notes after them.", "values": {"sites": {"Hf": {"Vzz_1e21_V_per_m2": -2.47, "asymmetry": 0.59, "isotope": "177Hf", "quadrupole_coupling_size_MHz": 201, "highest_NQR_line_MHz": 41.5}, "Sb": {"Vzz_1e21_V_per_m2": 4.46, "asymmetry": 0.2, "Vzz_axis": "at 41° to its shortest bond (to Se)", "isotope": "121Sb", "quadrupole_coupling_size_MHz": 58.5, "highest_NQR_line_MHz": 17.4}, "Se1": {"Vzz_1e21_V_per_m2": -23.9, "asymmetry": 0.26}, "Se2": {"Vzz_1e21_V_per_m2": 21.9, "asymmetry": 0.12}}}, "structure": {"cell": {"a": 14.077, "b": 3.78, "c": 6.751, "beta": 118.44}, "sites": [["Hf", "2a", 0, 0, 0], ["Sb", "2d", 0, 0.5, 0.5], ["Se", "4i", 0.129, 0, 0.448], ["Se", "4i", 0.3752, 0, 0.0382]], "relaxed_in": "r²SCAN+rVV10", "starting_structure": "a calculated one from the Alexandria database"}, "ground_state": {"method": "r²SCAN+rVV10", "program": "dft", "energy_above_hull_meV_per_atom": 48, "magnetic_order": "none"}, "notes_on_the_results": {"notes": ["By Löwdin's projections, Sb's p orbital along the axis of Vzz holds 0.81 electrons, and the two across it 0.84 each on average. These counts move charge from anions to cations, so they compare only between sites with like neighbours, and to about 0.03 electron. In our tests an imbalance of under 0.2 electron followed the gradient poorly.", "At Hf, Se1 and Se2, a coarser mesh of k-points may change the gradient by up to a quarter, or by 0.04 × 10²¹ V/m² where it is small."]}, "run_times": {"this_property": ["r²SCAN+rVV10 single point with electric field gradients, 2 runs (6 atoms): 14 s (1,296 k-points) and 49 s (2,916 k-points) on 16 vCPUs.", "r²SCAN+rVV10 single point (6 atoms, 648 k-points): 11 s on 16 vCPUs (AMD EPYC).", "Together these used 20 vCPU-minutes."]}}